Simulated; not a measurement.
{"material": "Ca₅Ag₃ on Si(001)", "family": "metallic compounds on silicon and germanium", "design": {"semiconductor": "Si", "face": "(001)", "contact": "Ca5Ag3"}, "name": "Ca₅Ag₃ on Si(001)", "semiconductor": "Si", "semiconductor_face": "(001)", "contact": "Ca5Ag3", "contact_structure": "relaxed from COD 1509954", "contact_space_group": "I4/mcm", "spin": "none, so any magnetic order is left out", "terminating_element": null, "segregated_element": null, "method": "Periodic cells of alternating semiconductor and contact, each with two interfaces and its own orientation of the contact, which takes the strain. The learned potential PET-MAD chose each cell's endings and arrangement. Our DFT code then relaxed all but the semiconductor's middle in r²SCAN (PAW, 480 eV). A barrier joins r²SCAN's Fermi level to the bulk's HSE06 band edges through the electrostatic potential in that middle, with spin–orbit coupling in the valence edge. It and the interface energy are means of the cell's two interfaces. The interface energy is against the bulk semiconductor and the strained contact, whose strain energy is the learned potential's, at the chemical potentials given, which are in the middle of any range that is left free, and against the pure element for any added atoms. That with no reservoir has each cell at the potentials that favour it least, of those that the two crystals allow. A relaxation has settled once its forces are under 0.12 eV/Å and the next step promises under 0.03 eV, or once they are under 0.35 eV/Å and two steps have gained under 0.03 eV.", "check_against_measurements": {"summary": "This method failed its comparison with measurements on such contacts. Against published barriers of 12 compound contacts on Si and Ge, half of them sputtered nitrides and most with one reading, it was 0.30 eV off (root mean square). The difference between two contacts was 0.36 eV off, which is worse than the 0.26 eV of predicting none, and had the right sign in only 7 of 18 pairs that differ by 0.2 eV or more. Three of the nitrides, including the worst miss, had an amorphous layer at the interface, which the calculation lacks, but it fails without them too. SiGe and interface energies are unchecked. So these values are this method's, and aren't known to be a real contact's.", "properties": {}}, "notes": ["every interface is clean and at 0 K; the search lets the outer 3 to 4 Å of each crystal mix, which for a reactive metal can take up most or all of the contact, as that may be only 11 Å thick", "the search is short and can miss the lowest arrangement, and the barriers have no image lowering or band bending", "the k-mesh is shifted to leave out the zone's centre, so states at a band's very edge aren't sampled; a negative barrier means that the Fermi level lies in the band, and its size is rough", "VASP supplied the band edges' small steps from the k-mesh to the true extrema, and the spin–orbit shift"], "caution": "Some of these results are doubtful; see the notes after them.", "electron_barrier_eV": 0.02, "hole_barrier_eV": 1.1, "hse06_band_gap_eV": 1.12, "interface_energy_J_per_m2": -0.36, "interface_energy_with_no_reservoir_J_per_m2": -0.23, "values_are": "means over the cells", "cells_without_a_result": 0, "barrier_standard_error_eV": 0.14, "barrier_standard_error_is": "from the 0.14 eV by which such a contact's cells usually scatter", "chemical_potentials_against_the_elements_eV": {"Si": 0.0, "Ca": -0.21, "Ag": -0.34}, "cells": [{"contact_face": "(001)", "contact_strains_percent": [-3.3, -3.3], "area_angstrom2": 59.2, "formula": "Ag14Ca28Si76", "electron_barrier_eV": 0.02, "hole_barrier_eV": 1.1, "interface_energy_J_per_m2": -0.36, "k_mesh": [4, 4, 1], "largest_force_eV_per_angstrom": 0.104, "relaxation_settled": true, "thickest_mixed_layer_angstrom": 1.6, "contact_atoms": 42, "contact_atoms_over_3.6_angstrom_from_the_semiconductors": 22, "structure_from_the_learned_potential": {"lattice_angstrom": [[7.693, 0.0, 0.0], [0.0, 7.693, 0.0], [-1.92, -3.856, 44.853]], "species": ["Ca", "Ca", "Ca", "Ca", "Ag", "Ag", "Si", "Si", "Ca", "Ca", "Ca", "Ca", "Si", "Si", "Si", "Si", "Si", "Si", "Si", "Si", "Si", "Si", "Si", "Si", "Si", "Si", "Si", "Si", "Si", "Si", "Si", "Si", "Si", "Si", "Si", "Si", "Si", "Si", "Si", "Si", "Si", "Si", "Si", "Si", "Si", "Si", "Si", "Si", "Si", "Si", "Si", "Si", "Si", "Si", "Si", "Si", "Si", "Si", "Si", "Si", "Si", "Si", "Si", "Si", "Si", "Si", "Si", "Si", "Si", "Si", "Si", "Si", "Si", "Si", "Si", "Si", "Si", "Si", "Si", "Si", "Si", "Si", "Si", "Si", "Ca", "Ca", "Ca", "Ca", "Si", "Si", "Ag", "Ag", "Ca", "Ca", "Ca", "Ca", "Ca", "Ca", "Ag", "Ag", "Ag", "Ag", "Ca", "Ca", "Ca", "Ca", "Ag", "Ag", "Ca", "Ca", "Ca", "Ca", "Ca", "Ca", "Ag", "Ag", "Ag", "Ag"], "cartesian_positions_angstrom": [[7.088, 4.477, -15.013], [3.258, 3.231, -15.014], [5.837, 0.584, -14.703], [1.999, 7.088, -14.706], [0.63, 1.826, -13.376], [4.445, 5.897, -13.288], [3.733, 1.596, -12.563], [7.572, 6.079, -12.553], [5.8, 3.676, -11.898], [1.961, 4.007, -11.892], [1.889, 7.656, -11.032], [5.756, 0.048, -11.019], [3.89, 5.449, -10.269], [3.815, 2.26, -10.238], [0.041, 2.28, -10.25], [7.662, 5.408, -10.23], [1.956, 5.653, -8.869], [5.796, 2.044, -8.863], [5.747, 5.686, -8.84], [1.907, 2.009, -8.838], [1.93, 7.675, -7.562], [5.778, 0.019, -7.561], [1.923, 3.842, -7.392], [5.764, 3.856, -7.39], [3.844, 3.851, -6.074], [3.852, -0.001, -6.171], [-0.002, 3.844, -6.078], [0.006, 0.001, -6.17], [3.846, 5.77, -4.76], [3.846, 1.923, -4.76], [0.0, 5.77, -4.76], [0.0, 1.923, -4.76], [5.77, 1.923, -3.4], [5.77, 5.77, -3.4], [1.923, 1.923, -3.4], [1.923, 5.77, -3.4], [5.77, 3.846, -2.04], [5.77, 7.693, -2.04], [1.923, 3.846, -2.04], [1.923, 7.693, -2.04], [0.0, 0.0, -0.68], [0.0, 3.846, -0.68], [3.846, 0.0, -0.68], [3.846, 3.846, -0.68], [0.0, 1.923, 0.68], [0.0, 5.77, 0.68], [3.846, 1.923, 0.68], [3.846, 5.77, 0.68], [1.923, 5.77, 2.04], [1.923, 1.923, 2.04], [5.77, 5.77, 2.04], [5.77, 1.923, 2.04], [1.923, 7.693, 3.4], [1.923, 3.846, 3.4], [5.77, 7.693, 3.4], [5.77, 3.846, 3.4], [3.846, 3.846, 4.76], [3.846, 0.0, 4.76], [0.0, 3.846, 4.76], [0.0, 0.0, 4.76], [3.844, 5.781, 6.124], [3.847, 1.911, 6.123], [7.692, 5.78, 6.121], [7.69, 1.91, 6.125], [5.769, 5.807, 7.481], [1.924, 1.883, 7.485], [1.919, 5.789, 7.487], [5.766, 1.888, 7.488], [5.761, 3.852, 8.761], [1.919, 3.834, 8.781], [1.924, 7.682, 8.916], [5.766, 7.69, 8.927], [7.674, 3.848, 10.089], [3.85, 3.835, 10.098], [0.005, 0.005, 10.304], [3.839, 7.663, 10.311], [3.83, 2.01, 11.56], [7.659, 5.66, 11.565], [0.007, 2.045, 11.578], [3.883, 5.629, 11.602], [1.885, 5.332, 12.945], [1.951, 2.34, 12.946], [5.732, 2.227, 12.974], [5.812, 5.448, 13.011], [0.008, 0.048, 13.716], [3.782, 7.652, 13.751], [3.894, 3.982, 14.632], [0.004, 3.645, 14.656], [1.788, 6.047, 15.254], [5.654, 1.547, 15.289], [6.321, 5.94, 15.908], [2.565, 1.826, 16.157], [0.062, 0.551, 17.427], [3.92, 7.06, 17.428], [5.199, 3.22, 17.741], [1.316, 4.474, 17.743], [2.577, 1.884, 19.787], [6.421, 5.783, 19.886], [5.464, 0.92, 19.891], [3.551, 4.826, 19.92], [7.4, 2.852, 19.923], [1.61, 6.753, 19.892], [5.091, 3.22, 22.166], [1.271, 4.43, 22.167], [3.886, 7.097, 22.194], [0.062, 0.605, 22.194], [2.58, 1.916, 23.816], [6.425, 5.762, 23.76], [0.045, 3.246, 25.387], [3.909, 4.446, 25.389], [1.253, 7.069, 25.414], [5.114, 0.589, 25.414], [6.424, 5.733, 27.771], [2.576, 1.939, 27.721], [1.618, 4.769, 27.691], [7.398, 0.981, 27.661], [3.554, 6.698, 27.662], [5.459, 2.909, 27.693]]}, "structure_relaxed_in_r2scan": {"lattice_angstrom": [[7.693, 0.0, 0.0], [0.0, 7.693, 0.0], [-1.832, -3.861, 44.86]], "species": ["Ca", "Ca", "Ca", "Ca", "Ag", "Ag", "Si", "Si", "Ca", "Ca", "Ca", "Ca", "Si", "Si", "Si", "Si", "Si", "Si", "Si", "Si", "Si", "Si", "Si", "Si", "Si", "Si", "Si", "Si", "Si", "Si", "Si", "Si", "Si", "Si", "Si", "Si", "Si", "Si", "Si", "Si", "Si", "Si", "Si", "Si", "Si", "Si", "Si", "Si", "Si", "Si", "Si", "Si", "Si", "Si", "Si", "Si", "Si", "Si", "Si", "Si", "Si", "Si", "Si", "Si", "Si", "Si", "Si", "Si", "Si", "Si", "Si", "Si", "Si", "Si", "Si", "Si", "Si", "Si", "Si", "Si", "Si", "Si", "Si", "Si", "Ca", "Ca", "Ca", "Ca", "Si", "Si", "Ag", "Ag", "Ca", "Ca", "Ca", "Ca", "Ca", "Ca", "Ag", "Ag", "Ag", "Ag", "Ca", "Ca", "Ca", "Ca", "Ag", "Ag", "Ca", "Ca", "Ca", "Ca", "Ca", "Ca", "Ag", "Ag", "Ag", "Ag"], "cartesian_positions_angstrom": [[6.952, 4.495, -15.002], [3.159, 3.262, -14.997], [5.761, 0.547, -14.681], [1.94, 7.107, -14.689], [0.546, 1.89, -13.444], [4.325, 5.887, -13.226], [3.765, 1.608, -12.592], [7.604, 6.04, -12.568], [5.789, 3.704, -11.807], [1.985, 3.96, -11.793], [1.884, 7.679, -11.086], [5.778, 0.036, -11.063], [3.896, 5.598, -10.309], [3.822, 2.16, -10.267], [0.042, 2.18, -10.253], [7.671, 5.45, -10.25], [1.978, 5.666, -8.893], [5.799, 2.025, -8.873], [5.744, 5.698, -8.857], [1.916, 1.987, -8.846], [1.928, 7.668, -7.56], [5.783, 0.014, -7.558], [1.932, 3.842, -7.428], [5.765, 3.855, -7.423], [3.847, 3.852, -6.085], [3.852, -0.001, -6.171], [0.003, 3.843, -6.095], [0.007, -0.002, -6.165], [3.846, 5.77, -4.76], [3.846, 1.923, -4.76], [0.0, 5.77, -4.76], [0.0, 1.923, -4.76], [5.77, 1.923, -3.4], [5.77, 5.77, -3.4], [1.923, 1.923, -3.4], [1.923, 5.77, -3.4], [5.77, 3.846, -2.04], [5.77, 7.693, -2.04], [1.923, 3.846, -2.04], [1.923, 7.693, -2.04], [0.0, 0.0, -0.68], [0.0, 3.846, -0.68], [3.846, 0.0, -0.68], [3.846, 3.846, -0.68], [0.0, 1.923, 0.68], [0.0, 5.77, 0.68], [3.846, 1.923, 0.68], [3.846, 5.77, 0.68], [1.923, 5.77, 2.04], [1.923, 1.923, 2.04], [5.77, 5.77, 2.04], [5.77, 1.923, 2.04], [1.923, 7.693, 3.4], [1.923, 3.846, 3.4], [5.77, 7.693, 3.4], [5.77, 3.846, 3.4], [3.846, 3.846, 4.76], [3.846, 0.0, 4.76], [0.0, 3.846, 4.76], [0.0, 0.0, 4.76], [3.846, 5.784, 6.125], [3.85, 1.909, 6.125], [7.696, 5.782, 6.123], [7.696, 1.908, 6.13], [5.773, 5.822, 7.482], [1.932, 1.886, 7.493], [1.922, 5.784, 7.493], [5.77, 1.879, 7.493], [5.768, 3.858, 8.744], [1.928, 3.833, 8.806], [1.932, 7.679, 8.913], [5.776, 7.691, 8.953], [7.661, 3.855, 10.099], [3.881, 3.842, 10.112], [0.034, 0.001, 10.322], [3.831, 7.649, 10.327], [3.869, 2.007, 11.555], [7.647, 5.655, 11.584], [-0.02, 2.054, 11.581], [3.933, 5.62, 11.633], [1.903, 5.197, 12.936], [1.954, 2.45, 12.878], [5.733, 2.119, 13.026], [5.829, 5.625, 13.077], [0.046, 0.049, 13.733], [3.751, 7.697, 13.786], [3.994, 3.953, 14.623], [-0.054, 3.65, 14.651], [1.818, 5.989, 15.239], [5.689, 1.502, 15.344], [6.253, 5.962, 15.853], [2.575, 1.945, 16.391], [0.037, 0.515, 17.422], [3.917, 7.064, 17.419], [5.187, 3.249, 17.775], [1.242, 4.514, 17.762], [2.551, 1.9, 19.762], [6.398, 5.793, 19.973], [5.436, 0.92, 19.904], [3.52, 4.853, 19.925], [7.371, 2.841, 19.94], [1.583, 6.772, 19.897], [5.041, 3.209, 22.163], [1.256, 4.432, 22.162], [3.843, 7.122, 22.192], [0.058, 0.62, 22.198], [2.56, 1.922, 23.877], [6.406, 5.767, 23.723], [0.018, 3.273, 25.411], [3.907, 4.462, 25.41], [1.21, 7.062, 25.444], [5.102, 0.582, 25.439], [6.414, 5.742, 27.825], [2.567, 1.942, 27.678], [1.605, 4.773, 27.698], [7.38, 0.998, 27.676], [3.537, 6.688, 27.672], [5.448, 2.916, 27.694]]}}], "notes_on_the_results": {"notes": ["at electron barriers under 0.11 eV the Fermi level is inside r²SCAN's own conduction band, whose electrons may hold the barrier up", "in its cell the two crystals have mixed, so the interface isn't abrupt: the barrier there is that of the mixed layer found, and not of the contact's own crystal and face, and the interface energy includes the heat of that reaction, as far as this thin cell and short search let it go", "the search could add or remove atoms at the chemical potentials given, as if from a reservoir, and the interface energy includes what that gained; had the two crystals been their only source, with pure elements left over, the same cells would give −0.23 J/m², or less if those elements reacted in turn"]}, "run_times": ["structure search with the learned potential PET-MAD (118 atoms): 364 s on 16 vCPUs (AMD EPYC).", "r²SCAN relaxation in our DFT code (118 atoms): 126 s on 16 vCPUs (Intel Xeon).", "r²SCAN single point in our DFT code (118 atoms): 278 s on 16 vCPUs (AMD EPYC)."]}